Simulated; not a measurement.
{"formula": "C18H15BrO3", "space_group": "P-1", "property": "Bader charges", "method": {"name": "r²SCAN+rVV10, with Bader's analysis of the density", "program": "our DFT code", "known_error": "In our tests on over 100 crystals, our DFT code's and VASP's mean charges of an element differed by 0.01 e in the median, and by about 0.3 e at most, in perchlorates, where our DFT code's match a calculation with all the electrons."}, "notes": ["Sites are numbered by element in the order of the structure's list, and are given only where an element's atoms differ by 0.05 e or more.", "A Bader charge is not an oxidation state: in a salt it's usually smaller, and in an alloy it also counts how the atoms share the space.", "Our own script averages the atoms' charges, and gives any maximum of the density on a bond between two like atoms of a non-metal or metalloid to those atoms.", "The remaining notes are on the crystal's structure and ground state.", "In a crystal of molecules, the gap in r²SCAN+rVV10 was typically 35 to 45% narrower than by G₀W₀ in our tests."], "structure": {"cell": {"a": 5.99, "b": 8.402, "c": 14.598, "alpha": 91.44, "beta": 90.39, "gamma": 104.66}, "sites": [["C", "2i", 0.0063, 0.2458, 0.1266], ["C", "2i", 0.0264, 0.7826, 0.4439], ["C", "2i", 0.0747, 0.267, 0.3997], ["C", "2i", 0.0827, 0.6193, 0.8881], ["C", "2i", 0.0449, 0.5388, 0.1367], ["C", "2i", 0.116, 0.2047, 0.4832], ["C", "2i", 0.0935, 0.8424, 0.2849], ["C", "2i", 0.1059, 0.6568, 0.6111], ["C", "2i", 0.2088, 0.7085, 0.453], ["C", "2i", 0.2254, 0.2706, 0.1655], ["C", "2i", 0.2464, 0.6443, 0.5377], ["C", "2i", 0.2643, 0.5647, 0.1768], ["C", "2i", 0.3224, 0.7976, 0.2914], ["C", "2i", 0.3522, 0.695, 0.3741], ["C", "2i", 0.3526, 0.4282, 0.1904], ["C", "2i", 0.4116, 0.7365, 0.2025], ["C", "2i", 0.4034, 0.1958, 0.9508], ["C", "2i", 0.4417, 0.8522, 0.1214], ["H", "2i", -0.0265, 0.6423, 0.1235], ["H", "2i", 0.0923, 0.8777, 0.8921], ["H", "2i", 0.1343, 0.6073, 0.6768], ["H", "2i", 0.1842, 0.2571, 0.3423], ["H", "2i", 0.252, 0.6363, 0.9194], ["H", "2i", 0.2562, 0.1466, 0.4931], ["H", "2i", 0.2272, 0.177, 0.9246], ["H", "2i", 0.2965, 0.1662, 0.1769], ["H", "2i", 0.2739, 0.8514, 0.0916], ["H", "2i", 0.3853, 0.5839, 0.5444], ["H", "2i", 0.3969, 0.1222, 1.0117], ["H", "2i", 0.4172, 0.2766, 0.7784], ["H", "2i", 0.4812, 0.0218, 0.8537], ["H", "2i", 0.4648, 0.3252, 0.9725], ["H", "2i", 0.5225, 0.4465, 0.2215], ["O", "2i", 0.0288, 0.157, 0.6372], ["O", "2i", 0.017, 0.8843, 0.2158], ["O", "2i", 0.4929, 0.6132, 0.3729], ["Br", "2i", 0.4722, 0.9814, 0.6664]], "relaxed_in": "r²SCAN+rVV10", "starting_structure": "a measured one from the Crystallography Open Database"}, "values": {"mean_charges_e": {"C": 0.16, "H": 0.05, "O": -1.18, "Br": -0.08}, "charges_of_unlike_sites_e": {"C1": -0.04, "C2": 0.44, "C3": -0.02, "C4": -0.04, "C5": -0.06, "C6": 0.03, "C7": 1.64, "C8": -0.03, "C9": 0.0, "C10": -0.04, "C11": -0.02, "C12": -0.05, "C13": -0.04, "C14": 1.05, "C15": -0.04, "C16": 0.06, "C17": -0.02, "C18": 0.04, "H1": 0.06, "H2": 0.06, "H3": 0.07, "H4": 0.09, "H5": 0.05, "H6": 0.09, "H7": 0.02, "H8": 0.06, "H9": 0.02, "H10": 0.13, "H11": 0.01, "H12": 0.06, "H13": 0.0, "H14": 0.0, "H15": 0.05}, "mean_basin_volumes_Å3": {"C": 9.6, "H": 6.6, "O": 15.7, "Br": 33.5}}, "ground_state": {"method": "r²SCAN+rVV10", "program": "our DFT code", "energy_above_hull_meV_per_atom": 208, "magnetic_order": "none"}, "notes_on_the_results": {"notes": ["The remaining notes are on the crystal's structure and ground state.", "Its volume ends 8% smaller than in the measured structure from which it began. The calculation leaves out thermal and zero-point expansion."]}, "run_times": {"this_property": ["Our DFT code, r²SCAN+rVV10 single point with Bader charges (74 atoms, 64 k-points): 71 s on 16 vCPUs (Intel Xeon)."]}}